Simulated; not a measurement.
{"formula": "C2H6O", "space_group": "Pc", "property": "lattice thermal conductivity", "of": {"temperature_K": 300}, "method": {"name": "the phonons' Boltzmann equation with three-phonon, four-phonon and isotope scattering, and wave-like tunnelling between branches, on forces from r²SCAN+rVV10", "program": "The DFT code, phono3py 4.13 and FourPhonon 1.3, with our own scripts for the force constants", "known_error": "In our tests near 300 K, some in PBEsol, crystals that were too anharmonic for this method or had imaginary modes came out at 0.3 to 4 times the measured value."}, "notes": ["An element's sites are numbered in the order in which the structure lists them.", "Wavevectors q are in the reciprocal axes of the conventional cell.", "The remaining notes are on the crystal's structure and ground state.", "In a crystal of molecules, the gap in r²SCAN+rVV10 was typically 35 to 45% narrower than by G₀W₀ in our tests."], "caution": "Some of these results are doubtful; see the notes after them.", "values": {"conductivity_W_per_m_K": null}, "structure": {"cell": {"a": 5.21, "b": 6.717, "c": 8.084, "beta": 104.67}, "sites": [["C", "2a", 0, 0.1932, 0], ["C", "2a", 0.2057, 0.2288, 0.9004], ["C", "2a", 0.5251, 0.2353, 0.5475], ["C", "2a", 0.5801, 0.2722, 0.3755], ["H", "2a", 0.0588, 0.0699, 0.0898], ["H", "2a", 0.1426, 0.3463, 0.8054], ["H", "2a", 0.2352, 0.0934, 0.8328], ["H", "2a", 0.3136, 0.211, 0.5329], ["H", "2a", 0.3959, 0.2716, 0.9859], ["H", "2a", 0.4596, 0.3962, 0.31], ["H", "2a", 0.585, 0.364, 0.6312], ["H", "2a", 0.5283, 0.1407, 0.2933], ["H", "2a", 0.6352, 0.1054, 0.6091], ["H", "2a", 0.8092, 0.1523, 0.913], ["H", "2a", 0.8933, 0.3342, 0.2876], ["H", "2a", 0.9301, 0.481, 0.0242], ["O", "2a", 0.8565, 0.3148, 0.4006], ["O", "2a", 0.9677, 0.3625, 0.0994]], "relaxed_in": "r²SCAN+rVV10", "starting_structure": "a measured one from the Crystallography Open Database"}, "ground_state": {"method": "r²SCAN+rVV10", "program": "dft", "energy_above_hull_meV_per_atom": 95, "magnetic_order": "none"}, "notes_on_the_results": {"notes": ["The conductivity isn't settled, since at 300 K the calculated widths of its phonons are on average 81.4% of their frequencies, counting none as over 100%, and we trust this perturbation theory only up to 8%. Without four-phonon scattering, whose calculated rates are unsure once they are so high, the mean width would be 11.6%. The fitted force constants give no imaginary phonon.", "Much of the heat would pass by tunnelling between modes, which this method overestimates in a crystal of weakly bound layers, chains or molecules. The solution itself came to 7.88 W/(m K), as a mean over directions. That and the figures below may be far off, and count as no values. In our tests, crystals that were too anharmonic mostly came out at 0.4 to 0.9 times their measured conductivities, but CuI at 4 times. The force constants were fitted to the forces in 142 randomly displaced supercells, with Born charges found by perturbation theory with r²SCAN.", "By direction, the solution came to 7.04 W/(m K) along a, 9.20 along b and 6.30 along c, and its principal values are 5.00, 9.20 and 9.45. The lowest lies 33° from c. The lowest isn't settled, since much of it is tunnelling between modes, which this method overestimates across weakly bound layers or chains. The middle principal value, 9.20, may be too high, since 100% of it is tunnelling between modes, which this method overestimates across weakly bound chains or molecules.", "The heat capacity is 1.81 MJ/(m³ K). In displacements as large as classical thermal motion's, the cubic forces are 14% of the harmonic ones. The strongest bonds set that figure, which says little of a loosely held atom. Over all the modes, most of which carry little heat, the phonons' widths are on average 81.4% of their frequencies, and would be 11.6% without four-phonon scattering. Four-phonon collisions make 70% of the scattering of those that carry the heat.", "Half of the heat is carried by phonons below 37 cm⁻¹, and nine tenths below 130, in a spectrum that reaches 3327 and whose widest gap runs from 1515 to 2985. Half is carried by free paths of over 0.37 nm, in modes that hold 0.45% of the heat capacity. Half is carried by phonons that are faster than 1.8 km/s, and half by those that live longer than 0.15 ps. These medians follow whichever modes still carry the heat, so more scattering can raise them.", "By frequency, in steps of 25 cm⁻¹ from zero, the shares of the heat are 29, 39, 14, 5, 3, 1, 0, 4 and 1%, with 5% above 225. By branch, counted from the lowest at each wavevector, the first 6 carry 33, 19, 20, 7, 3 and 1%, and the other 102 together 17%.", "These are the 8 modes with the largest shares of the heat on this mesh of 175 wavevectors, each with its number of equivalent wavevectors, its frequency, speed and lifetime, and their joint share: branch 1 at q = (0, 0, 1/5), ×2, 13 cm⁻¹, 1.8 km/s, 2.2 ps, 11.6%; branch 1 at q = (0, 1/5, 0), ×2, 12 cm⁻¹, 1.5 km/s, 1.5 ps, 6.7%; branch 2 at q = (0, 1/5, 0), ×2, 19 cm⁻¹, 1.7 km/s, 1.0 ps, 6.2%; branch 3 at q = (0, 0, 1/5), ×2, 41 cm⁻¹, 4.7 km/s, 0.15 ps, 5.5%; branch 3 at q = (1/7, 0, 0), ×2, 37 cm⁻¹, 3.7 km/s, 0.19 ps, 4.7%; branch 4 at q = (0, 1/5, 2/5), ×4, 56 cm⁻¹, 1.6 km/s, 0.69 ps, 3.9%; branch 3 at q = (0, 1/5, 0), ×2, 37 cm⁻¹, 3.3 km/s, 0.17 ps, 3.9%; branch 1 at q = (1/7, 0, −1/5), ×2, 26 cm⁻¹, 2.3 km/s, 0.26 ps, 2.4%. The modes nearest Γ also stand for the longer waves that the mesh misses, so their shares, and those of the lowest frequencies, depend on the mesh. The four-phonon rates are sampled at random, so the lifetime and share of a mode that is scattered mostly that way can be far off.", "It would be 2% higher without four-phonon scattering, the same with one isotope of each element, and the same by relaxation times. Tunnelling between modes gives 100% of it, or 7.9 W/(m K), which is left out of the shares of the heat above. In grains of 100 nm, whose walls scatter every phonon, it is 7.88 W/(m K), or 100% as much. That includes 7.9 W/(m K) of tunnelling, which was calculated again with the walls' scattering added to the modes' widths. Of the heat in those grains, tunnelling aside, half is carried below 37 cm⁻¹ and nine tenths below 134, and the lowest three branches carry 71%. Tunnelling isn't calculated again for the mean values without four-phonon scattering and with one isotope of each element, but is held at 7.9 W/(m K).", "By the fitted force constants, the lowest optical mode at Γ is 52 cm⁻¹, with 57% of its kinetic energy on C (26% on C3 and 17% on C4), 27% on O (18% on O1) and 16% on H; and the lowest mode of the waves that double the cell, at q = (0, 1/2, 0), is 30 cm⁻¹, with 48% of its kinetic energy on O (25% on O1 and 23% on O2), 39% on C (14% on C4 and 12% on C3) and 13% on H. Under 40 cm⁻¹ the fit can be off by tens of cm⁻¹, and can hide a weak instability. A mode can be low because its atoms are heavy, so these shares needn't show which atom is held most loosely.", "At 300 K its phonons are strongly damped. Heat then also shifts their frequencies, which is left out, and can change the value by a third or more. The widths and the four-phonon share may be too high, and the conductivity too low, since the crystal has stiff bonds, with phonons up to 3327 cm⁻¹, and where such bonds swing, as in a molecular ion, this method can overstate four-phonon scattering. Hydrogen's zero-point motion is large, and its effect on the force constants is left out. In our test, r²SCAN gave LiH 1.5 times its measured conductivity, and NaH 3 times a pressed pellet's.", "In its harmonic spectrum, by frozen waves, a mode at Γ or on the zone's boundary is too soft, beside the calculation's noise, to be sure of its frequency or that it's real.", "The remaining notes are on the crystal's structure and ground state.", "Its volume ends 8% smaller than in the measured structure from which it began. The calculation leaves out thermal and zero-point expansion."]}, "run_times": {"this_property": ["Drawing of randomly displaced supercells: 9 s on 4 vCPUs (Intel Xeon).", "r²SCAN+rVV10 single point, 146 runs: from 3 s (108 atoms, 4 k-points) to 25 s (180 atoms, 6 k-points) on 16 vCPUs, summing to 21 min.", "r²SCAN DFPT permittivity and Born charges with their ground state (36 atoms, 36 k-points, further k-points of its own for the field's response): 8 s on 16 vCPUs (AMD EPYC).", "phono3py and FourPhonon, phonon Boltzmann transport with three-phonon scattering and randomly sampled four-phonon processes, after a fit of force constants to given forces (36 atoms, 175 three-phonon q-points): 42 min on 32 vCPUs (AMD EPYC).", "Together these used 28 vCPU-hours."]}}